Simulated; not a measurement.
{"formula": "PtTiO4", "space_group": "I4_1md", "property": "spin–orbit splittings at the band edges", "method": {"name": "r²SCAN with spin–orbit coupling", "program": "dft", "known_error": "In our tests on 11 semiconductors with no atom heavier than tellurium, r²SCAN's split-off energies were typically 5% under the measured ones (in Carrier and Wei, arXiv:cond-mat/0403409), while its gaps are usually too narrow, and its spin splittings have had only one test against measurement (Sakano et al., arXiv:1205.3005)."}, "notes": ["The bands, and so the gap, were made self-consistent with spin–orbit coupling, with no atom moved.", "Coordinates of k are in the reciprocal axes of the conventional cell."], "caution": "The crystal's structure or ground state is in some doubt; see the notes after the results.", "values": {"r²SCAN_gap_without_the_coupling_eV": 1.03, "r²SCAN_gap_with_the_coupling_eV": 1.04, "valence_top_at": "near k = (0.04, 0, 0.62)", "conduction_bottom_at": "near k = (0.02, 0, 0.81)", "valence_spin_splitting_meV": 14, "conduction_spin_splitting_meV": 2}, "structure": {"cell": {"a": 6.497, "c": 6.086}, "sites": [["Pt", "4a", 0, 0, 0], ["Ti", "4a", 0, 0, 0.4932], ["O", "8b", 0, 0.3052, 0.5048], ["O", "8b", 0, 0.3063, 0.9893]], "relaxed_in": "r²SCAN", "starting_structure": "a calculated one from the Alexandria database"}, "ground_state": {"method": "r²SCAN", "program": "dft", "energy_above_hull_meV_per_atom": 18, "magnetic_order": "none"}, "notes_on_the_results": {"notes": ["Without the coupling, neither edge is a threefold level that lies clear of the other bands, so no split-off energy is given.", "Spins at the valence edge: the band's two branches lie 14 meV apart. The edge is a valley away from the k-points at which time reversal makes them meet, so it has no linear coefficient. Of such points the band comes nearest to the edge at the zone-boundary point k = (0.5, 0, 0.5), 196 meV lower, near which its branches part by 2αk, with α of 0.72 eV Å roughly along [3 0 1], 0.10 along [0 1 0], and next to nothing at right angles to both.", "Spins at the conduction edge: the band's two branches lie 1.6 meV apart. The edge lies 0.195 Å⁻¹ from the zone-boundary point k = (1, 0, 0), where time reversal makes them meet, and 176 meV lower than the band there. That is more than the splitting, so the edge has been moved by something else, and no linear coefficient describes it.", "The remaining notes are on the crystal's structure and ground state.", "In our tests on compounds of Rh, Ir, Pd, Pt or Au with oxygen or a halogen, so narrow a gap in r²SCAN was typically 45 to 65% narrower than HSE06's, which may itself be too wide."]}, "run_times": {"this_property": ["r²SCAN+SOC single point with band energies (12 atoms, 4×4×4 k-mesh, with a search for the band edges over many further k-points): 18 s on 16 vCPUs (AMD EPYC)."]}}